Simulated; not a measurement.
{"formula": "ScFeRhSi2", "space_group": "I-4m2", "property": "magnetic ordering temperature, exchange couplings and magnons", "method": {"name": "r²SCAN linear response, with a classical Monte Carlo", "program": "The DFT code and UppASD 6.0.2"}, "notes": ["The spins are turned slightly, with all the electrons free to relax, and the energy is mapped on E = −Σ J e·e over pairs of unit vectors, so a positive J favours parallel spins.", "The Curie–Weiss temperature is much rougher than an ordering temperature, and can have the wrong sign where couplings compete.", "A coupling's neighbours are the number of such pairs that an atom of its first site has, on average.", "The remaining notes are on the crystal's structure and ground state.", "r²SCAN puts the magnetic metals Cr, Fe and Co too low in energy beside many of their compounds, so one that has been made can seem unstable, most of all where that element is among its competing phases.", "r²SCAN can give a metal moments that are too large, or that the real one lacks, and can choose the wrong order."], "caution": "Some of these results are doubtful; see the notes after them.", "values": {"neel_temperature_K": 225, "mean_field_temperature_K": 361, "curie_weiss_temperature_K": -507, "model_keeps_the_order": true, "magnon_bandwidth_meV": 245, "fastest_magnon_speed_km_per_s": 130, "slowest_magnon_speed_km_per_s": 74, "mean_spins_with_what_they_induce_μB": {"Fe": 1.03}, "chief_couplings": [{"pair": "Fe–Fe", "distance_Å": 3.93, "neighbours": 4, "spins": "half opposed", "J_meV": -11.3}, {"pair": "Fe–Fe", "distance_Å": 5.53, "neighbours": 8, "spins": "half opposed", "J_meV": 2.8}, {"pair": "Fe–Fe", "distance_Å": 5.56, "neighbours": 4, "spins": "opposed", "J_meV": -22.9}, {"pair": "Fe–Fe", "distance_Å": 7.84, "neighbours": 12, "spins": "33% opposed", "J_meV": -1.0}, {"pair": "Fe–Fe", "distance_Å": 7.84, "neighbours": 4, "spins": "opposed", "J_meV": -0.2}, {"pair": "Fe–Fe", "distance_Å": 7.86, "neighbours": 4, "spins": "parallel", "J_meV": -1.9}, {"pair": "Fe–Fe", "distance_Å": 8.79, "neighbours": 4, "spins": "opposed", "J_meV": 0.7}, {"pair": "Fe–Fe", "distance_Å": 8.79, "neighbours": 4, "spins": "parallel", "J_meV": 0.0}]}, "structure": {"cell": {"a": 3.93, "c": 9.568}, "sites": [["Sc", "2a", 0, 0, 0], ["Fe", "2c", 0, 0.5, 0.25], ["Rh", "2d", 0, 0.5, 0.75], ["Si", "4e", 0, 0, 0.3764]], "relaxed_in": "r²SCAN", "starting_structure": "a calculated one from the Alexandria database"}, "ground_state": {"method": "r²SCAN", "program": "dft", "energy_above_hull_meV_per_atom": 64, "magnetic_order": "antiferromagnetic"}, "notes_on_the_results": {"notes": ["The state that began with all its spins parallel has lost its moments, and lies 30 meV per spin above this order in r²SCAN, which is far less than parallel spins do in the model. So its spins don't follow the model, and none of these values can be relied on.", "In this calculation it is a metal.", "All of one atom's couplings add up to: Fe +97.0 meV. In such a sum each counts as positive where it favours this order. The model fades them out between 12 and 24 Å, and each sum is of the faded ones, though the chief couplings are given whole. Pairs that the crystal's symmetry relates have different couplings in this order, which no Heisenberg model on a rigid lattice would give. One cause may be that the order strains the cell, so that the pairs' lengths differ from those listed by up to 0.02 Å. The couplings are therefore averaged for all but the magnons, and then add up to: Fe +93.2 meV. In the model, parallel spins lie 112 meV per spin above this order, with the structure held.", "In the model this order is stable against every small turn, so no spiral, canting or other order lies lower.", "Moments this small change their size as they turn, which the model leaves out, so the temperatures may be wrong by a factor of two or more. Couplings that oppose this order cancel 39% of those that favour it. The Monte Carlo's figure is sensitive to errors in that share.", "The magnons are from linear spin-wave theory without anisotropy. The higher magnons would be broadened by the electrons' spin flips. The model holds these small moments at a fixed size, so its magnons may be far off.", "The response is on a k-mesh of 600 points, with a smearing of 0.1 eV.", "A metal's distant couplings converge slowly. In our test on 142 metals of up to 16 atoms, by the force theorem, a k-mesh 1.5 times as fine, with the couplings faded out by 36 Å, changed the mean-field temperature by a median 1%. It changed those stiffnesses and magnon speeds that we would give as values by a median 3%, and one in ten by over 14%, and it reversed the order's stability against small turns in 9 of the metals.", "The remaining notes are on the crystal's structure and ground state.", "In its magnetic order, a distortion strains the crystal by up to 0.2% and shifts atoms by up to 0.02 Å, which is averaged out in the structure that is given."]}, "run_times": {"this_property": ["r²SCAN single point (10 atoms, 108 k-points, spin-polarised, light settings): 14 s on 4 vCPUs (AMD EPYC).", "r²SCAN single point with exchange couplings (10 atoms, 600 k-points, spin-polarised): 5.2 min on 16 vCPUs (Intel Xeon).", "UppASD, classical Heisenberg Monte Carlo temperature scan with the model's ground state and spin waves (2 spins and 780 couplings per cell, supercells of some thousands of spins): 5.4 min on 2 vCPUs (AMD EPYC).", "Together these used 95 vCPU-minutes."]}}